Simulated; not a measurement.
{"formula": "ZnInGaO4", "space_group": "Cmcm", "property": "point defect", "of": {"defect": "Mg on Ga's site"}, "method": {"name": "r²SCAN supercell at one k-point, searched from several starting structures in PBEsol, relaxed in VASP, given its energies by single points in our DFT code, corrected for its size, and set against HSE06's band edges", "program": "VASP 6.6.1 for the supercells' structures, with our DFT code for their energies, our DFT code for the band edges and the permittivity, and pydefect 0.10.1 for the correction", "known_error": "Twenty-four acceptors' levels were 0.26 eV from measured ones on average, and mostly too deep, and localised holes were up to 0.8 eV too deep; formation energies were 0.5 eV off for Schottky and Frenkel pairs, nearly all in halides, and a like calculation of neutral oxygen vacancies was 0.8 eV off. All those tests but the oxygen vacancies' had VASP's energies for the supercells, and not our DFT code's. The cells weren't relaxed again in our DFT code, which would usually change the energies only slightly. A capture's relaxation and emission peak are more sensitive to that."}, "notes": ["Charges from +1 to −1 were calculated, in a supercell of 84 atoms whose images lie 9.8 Å apart. There, at one mean-value k-point, away from Γ, VASP relaxed eight defect structures with PBEsol, and then, with r²SCAN, the best at each charge that the defect held. A relaxation stops, often at its first step in the second functional, once it is predicted to gain under 4 meV more in the first or 8 meV in the second, and that gain is counted. One that runs out of steps may have up to 50 meV left. The size correction (after Kumagai and Oba) uses a static permittivity of 9 to 23 by axis.", "Each charge's spin was chosen in PBEsol, at a k-point that splits degenerate levels, so a higher one may be the true one. Only the nearest neighbours are listed, so longer bonds may be left out. HSE06 often makes so wide a gap too narrow, by a few tenths of an eV or, in the widest, by over 2 eV, so levels may lie further from one edge or both than is given, and one just inside the true gap may be missed. The edges' error also passes into the formation energies of charged states, and of those with a shallow or localised carrier.", "The remaining notes are on the crystal's structure and ground state.", "The gap of an oxide of Zn, Cd, In or tetravalent Sn in r²SCAN is often half the real one."], "caution": "Some of these results are doubtful; see the notes after them.", "values": {"host_band_gap_eV": 2.74, "stable_charges": [0, -1], "further_charges_may_be_stable": true, "transition_levels": [{"charges": "0/-1", "above_valence_band_eV": 1.25, "below_conduction_band_eV": 1.49, "kind": "hole localised at the defect"}], "formation_energy_with_fermi_level_at_valence_band_top_eV": {"0": 1.5, "-1": 2.76}, "formation_energy_with_fermi_level_in_mid_gap_eV": 1.39, "growth_for_these_energies": {"favours_the_defect": "most", "chemical_potentials_from_elements_at_0_K_eV": {"Mg": -4.85, "Ga": -3.76}, "in_equilibrium_with": ["the phases into which the crystal would decompose, in its place", "O₂ gas at 1000 K and 1 bar", "solid In₂O₃ from the Materials Project", "solid ZnO from the Materials Project", "solid MgO from the Materials Project"]}, "unpaired_electrons": {"0": 1, "-1": 0}, "capture_of_a_carrier": {"charge_before": 0, "captures": "electron", "zero_phonon_line_eV": 1.49, "relaxation_energy_eV": 0.95, "mean_phonon_energy_meV": 46, "huang_rhys_factor": 20.7, "classical_barrier_to_nonradiative_capture_eV": 0.08, "emission_peak_if_radiative_eV": null, "emission_width_at_300_K_eV": null}}, "structure": {"cell": {"a": 5.797, "b": 8.96, "c": 6.419}, "sites": [["Zn", "4c", 0, 0.3383, 0.25], ["In", "4a", 0, 0, 0], ["Ga", "4c", 0, 0.6536, 0.25], ["O", "8f", 0, 0.2367, 0.5119], ["O", "8g", 0.2389, 0.5086, 0.25]], "relaxed_in": "r²SCAN", "starting_structure": "a calculated one from the Alexandria database"}, "ground_state": {"method": "r²SCAN", "program": "our DFT code", "energy_above_hull_meV_per_atom": 62, "magnetic_order": "none"}, "notes_on_the_results": {"notes": ["Aligned by the mean electrostatic potential, HSE06's valence-band top lies 0.87 eV below r²SCAN's, and its conduction-band bottom 0.28 eV above r²SCAN's, whose gap is 1.59 eV with the supercell's settings. Unless it is said below, a deep level stays put while those edges move, so its depth changes by that edge's shift.", "The formation energies and levels are from single points in our DFT code with r²SCAN, at the same k-point, on the structures that VASP relaxed: the perfect cell's and the defect's at charges of +1, 0 and −1, and also as the trapped hole distorts it. The elements' energies are our DFT code's too, as the chemical potentials are. The structures, the spins, the orbitals that decide which states count and the relaxation that follows a capture are VASP's. So are r²SCAN's own gap and band edges above, and the energy by which the perfect crystal traps a carrier, which therefore compares only roughly with the energies here.", "At the level (0/−1) the hole is localised on a single O (one with 1 In, 1 Mg and 1 Zn neighbours). Its energy is taken from the orbital that it empties, in the distorted cell with that orbital filled, since r²SCAN would spread it out, and moves with the valence-band top from r²SCAN to HSE06.", "At a charge of −1, it has 4 O at 1.90 to 1.98 Å, where Ga had 4 O at 1.82 to 1.90 Å. At a charge of +1, with two unpaired electrons and 52% of the atoms' spin on two O, it has 4 O at 1.95 Å, where Ga had 4 O at 1.82 to 1.90 Å. At a charge of 0 the defect has the localised hole. 68% of its orbital is on one O, with 20% in all on two more O nearby. The first O's bond to Zn, of 1.87 Å, lengthens by 0.05 Å, its bond to Mg, of 1.90 Å, lengthens by 0.07 Å, and its bond to In, of 2.05 Å, lengthens by 0.13 Å. Farther out, two O at 2.94 Å move most, by 0.27 Å inwards.", "These energies put the crystal 62 meV per atom above its competing phases of other formulas, so it is taken as level with them, which narrows the chemical potentials' range or fixes them.", "At a charge of 0 the defect can capture an electron from the conduction-band bottom, which frees 1.49 eV. The atoms then move, by 2.6 amu^½ Å in mass-weighted distance, and give 0.95 eV to phonons, so the emission peaks at 0.54 eV. Of that relaxation, 0.31 eV is the correction for the cell's size, mostly for the ions' polarisation beyond it. The motion and its forces are only those within the cell. By the forces that set off that motion, the phonons' mean energy is 46 meV, and so the Huang–Rhys factor is 21. That makes the band 0.49 eV wide at half its height in the cold, and 0.58 eV at 300 K. The two states' parabolas cross 0.08 eV up, which is the classical barrier to capture without light. Any error in HSE06's gap passes into these energies. Stiff modes rule the phonons' mean energy, so the Huang–Rhys factor is a lower bound. By these energies so much of what the capture frees goes to phonons that it would hardly give light, so its peak and width are only for information. In our tests in GaN, this method's emission peaks were 0.15 to 0.9 eV too low.", "At a charge of +1, but for the move of the valence-band top to HSE06's, holes are bound hardly more deeply than in the perfect crystal, if at all, and may lie on the host. So that charge isn't counted. By this method a hole also traps itself in the perfect crystal, by 0.54 eV, so no more than the rest of its depth binds it to the defect. Whether a charge more positive than 0 is stable isn't known, since that turns on an energy that this method can't give.", "These numbers aren't settled, and are only for information. With the Fermi level at the valence-band top, the formation energy came out at 0.78 eV at a charge of +1. Counted from the valence-band top, the runs put the level (+1/0) at 0.73 eV.", "O₂ is taken as no richer than at 1000 K and 1 bar, and all else is at 0 K. No growth is in equilibrium with so unstable a crystal. Its own atoms' chemical potentials are on average 0.06 eV higher than those that are used, and one element's may be several times that, which would shift the formation energies, but not the levels.", "The remaining notes are on the crystal's structure and ground state.", "Another structure of this formula, one from the Materials Project in space group R3m, lies 40 meV per atom below the crystal."]}, "run_times": {"this_property": ["Our DFT code, r²SCAN single point, 6 runs: from 9 s (14 atoms, 60 k-points) to 70 s (84 atoms, 1 k-point, spin-polarised) on 4 vCPUs, summing to 3.4 min.", "Our DFT code, HSE06 single point (14 atoms, 64 k-points): 37 s on 16 vCPUs (AMD EPYC).", "Our DFT code, r²SCAN single point with band energies, 2 runs (14 atoms, 180 k-points): 11 s (bands at 4 k-points) and 12 s (bands at 16 k-points) on 4 vCPUs.", "Our DFT code, r²SCAN DFPT Γ-point phonons, permittivity and Born charges with their ground state (14 atoms, 96 k-points, further k-points of its own for the field's response): 45 s on 16 vCPUs (AMD EPYC).", "pydefect, finite-size charge corrections, 14 runs: 2 to 4 s each on 4 vCPUs (AMD EPYC), summing to 47 s.", "Its runs, timed or not, include those on the perfect crystal, and any on an element, but not those behind its hull of competing phases."]}}